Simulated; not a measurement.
{"series": "on α-cristobalite SiO₂(101) with 4.9 single silanols per nm²: first SiH₂(NHtBu)₂ binds at O–H and loses NHtBu as tBuNH₂; and in this step HY replaces the grafted group's NHtBu with Y, releasing tBuNH₂", "what_changes": "the molecule HY", "about": "These values are gathered from the members' own records, and the series may have further members that aren't given here. A pair of members is compared in the methods that have both. The methods disagree on it if two put it in opposite orders, each by more than any stated margin, and it's otherwise too close to tell if one is within that margin. Signs are counted likewise. A percentage is null where the mean size is within the margin. Agreement between methods doesn't show that they're right.", "quantities": [{"quantity": "the largest rise on the whole way from the reactants to the products, any desorption included, in eV", "methods_and_checks": ["Plane-wave PAW DFT on slabs in the DFT code, with no zero-point terms. A learned potential proposed the structures, r²SCAN+rVV10 converged them, and any other method is a single point on those. This sort of step missed our check against measurements. Against 4 measured apparent activation energies, of silanes with silica's OH and of water with Al–CH₃, with zero-point terms added, r²SCAN+rVV10 was off by 0.27 eV on average (31% of their mean size), and too low in 2. On the same structures the error was 0.26 eV (30%) in HSE06-D3(BJ), 0.28 eV (33%) in rev-vdW-DF2, 0.48 eV (56%) in RPBE. Of 5 differences over 0.3 eV between those cases, r²SCAN+rVV10 had the right sign in 3, and was off by 0.45 eV (55%) on average. One reference was measured in supercritical CO₂, and one is our slope through two measured rates. No barrier of a metal precursor, or on a nitride, was checked. As a rough test of energies, one molecule's ligand exchanges in r²SCAN+rVV10 released this share of a whole cycle's measured heat, which includes the film's condensation: 72% for Al₂O₃. RPBE has no dispersion term, so can put a state that dispersion binds, as it does a large adsorbed molecule, far too high. The methods' agreement is therefore also counted without it. A value “on a cluster” is a hybrid's on the slab, corrected to the named method on a cluster that is cut from it, and so isn't independent of that hybrid's."], "members": [{"member": "H₂O", "note": "Its own record lists a doubt.", "r²SCAN+rVV10": 0.89, "CCSD(T) on a cluster": 0.79, "HSE06-D3(BJ)": 0.9, "rev-vdW-DF2": 0.89, "RPBE": 0.74, "ωB97M-V": 0.79}, {"member": "NH₃", "note": "Its own record lists a doubt.", "r²SCAN+rVV10": 1.1, "CCSD(T) on a cluster": 1.05, "HSE06-D3(BJ)": 1.13, "rev-vdW-DF2": 1.07, "RPBE": 1.23, "ωB97M-V": 1.04}], "agreement": {"margin": 0.03, "all methods but CCSD(T) on a cluster and RPBE": {"on_each_member's_sign": {"agree": 2, "disagree": 0}, "on_each_pair's_order": {"agree": 1, "disagree": 0}}, "all methods": {"on_each_member's_sign": {"agree": 2, "disagree": 0}, "on_each_pair's_order": {"agree": 1, "disagree": 0}}, "HSE06-D3(BJ) against r²SCAN+rVV10": {"on_each_member's_sign": {"agree": 2, "disagree": 0}, "on_each_pair's_order": {"agree": 1, "disagree": 0}, "mean_difference": 0.02, "mean_absolute_difference_as_percent_of_the_mean_size": 2.0, "mean_absolute_difference_in_changes_between_members_as_percent_of_their_mean_size": 9.5}, "rev-vdW-DF2 against r²SCAN+rVV10": {"on_each_member's_sign": {"agree": 2, "disagree": 0}, "on_each_pair's_order": {"agree": 1, "disagree": 0}, "mean_difference": -0.015, "mean_absolute_difference_as_percent_of_the_mean_size": 1.5, "mean_absolute_difference_in_changes_between_members_as_percent_of_their_mean_size": 14.3}, "ωB97M-V against r²SCAN+rVV10": {"on_each_member's_sign": {"agree": 2, "disagree": 0}, "on_each_pair's_order": {"agree": 1, "disagree": 0}, "mean_difference": -0.08, "mean_absolute_difference_as_percent_of_the_mean_size": 8.0, "mean_absolute_difference_in_changes_between_members_as_percent_of_their_mean_size": 19.0}, "CCSD(T) on a cluster against r²SCAN+rVV10": {"on_each_member's_sign": {"agree": 2, "disagree": 0}, "on_each_pair's_order": {"agree": 1, "disagree": 0}, "mean_difference": -0.075, "mean_absolute_difference_as_percent_of_the_mean_size": 7.5, "mean_absolute_difference_in_changes_between_members_as_percent_of_their_mean_size": 23.8}, "RPBE against r²SCAN+rVV10": {"on_each_member's_sign": {"agree": 2, "disagree": 0}, "on_each_pair's_order": {"agree": 1, "disagree": 0}, "mean_difference": -0.01, "mean_absolute_difference_as_percent_of_the_mean_size": 14.1, "mean_absolute_difference_in_changes_between_members_as_percent_of_their_mean_size": 133.3}}}, {"quantity": "the adsorption energy, in eV", "methods_and_checks": ["Plane-wave PAW DFT on slabs in the DFT code, with no zero-point terms. A learned potential proposed the structures, r²SCAN+rVV10 converged them, and any other method is a single point on those. This sort of step missed our check against measurements. Against 4 measured apparent activation energies, of silanes with silica's OH and of water with Al–CH₃, with zero-point terms added, r²SCAN+rVV10 was off by 0.27 eV on average (31% of their mean size), and too low in 2. On the same structures the error was 0.26 eV (30%) in HSE06-D3(BJ), 0.28 eV (33%) in rev-vdW-DF2, 0.48 eV (56%) in RPBE. Of 5 differences over 0.3 eV between those cases, r²SCAN+rVV10 had the right sign in 3, and was off by 0.45 eV (55%) on average. One reference was measured in supercritical CO₂, and one is our slope through two measured rates. No barrier of a metal precursor, or on a nitride, was checked. As a rough test of energies, one molecule's ligand exchanges in r²SCAN+rVV10 released this share of a whole cycle's measured heat, which includes the film's condensation: 72% for Al₂O₃. RPBE has no dispersion term, so can put a state that dispersion binds, as it does a large adsorbed molecule, far too high. The methods' agreement is therefore also counted without it. A value “on a cluster” is a hybrid's on the slab, corrected to the named method on a cluster that is cut from it, and so isn't independent of that hybrid's."], "members": [{"member": "H₂O", "note": "Its own record lists a doubt.", "r²SCAN+rVV10": -0.76, "CCSD(T) on a cluster": -0.69, "HSE06-D3(BJ)": -0.75, "rev-vdW-DF2": -0.72, "RPBE": -0.36, "ωB97M-V": -0.68}, {"member": "NH₃", "note": "Its own record lists a doubt.", "r²SCAN+rVV10": -0.68, "CCSD(T) on a cluster": -0.61, "HSE06-D3(BJ)": -0.68, "rev-vdW-DF2": -0.65, "RPBE": -0.34, "ωB97M-V": -0.61}], "agreement": {"margin": 0.03, "all methods but CCSD(T) on a cluster and RPBE": {"on_each_member's_sign": {"agree": 2, "disagree": 0}, "on_each_pair's_order": {"agree": 1, "disagree": 0}}, "all methods": {"on_each_member's_sign": {"agree": 2, "disagree": 0}, "on_each_pair's_order": {"agree": 0, "disagree": 0, "too_close_to_tell": 1}}, "HSE06-D3(BJ) against r²SCAN+rVV10": {"on_each_member's_sign": {"agree": 2, "disagree": 0}, "on_each_pair's_order": {"agree": 1, "disagree": 0}, "mean_difference": 0.005, "mean_absolute_difference_as_percent_of_the_mean_size": 0.7, "mean_absolute_difference_in_changes_between_members_as_percent_of_their_mean_size": 12.5}, "rev-vdW-DF2 against r²SCAN+rVV10": {"on_each_member's_sign": {"agree": 2, "disagree": 0}, "on_each_pair's_order": {"agree": 1, "disagree": 0}, "mean_difference": 0.035, "mean_absolute_difference_as_percent_of_the_mean_size": 4.9, "mean_absolute_difference_in_changes_between_members_as_percent_of_their_mean_size": 12.5}, "ωB97M-V against r²SCAN+rVV10": {"on_each_member's_sign": {"agree": 2, "disagree": 0}, "on_each_pair's_order": {"agree": 1, "disagree": 0}, "mean_difference": 0.075, "mean_absolute_difference_as_percent_of_the_mean_size": 10.4, "mean_absolute_difference_in_changes_between_members_as_percent_of_their_mean_size": 12.5}, "CCSD(T) on a cluster against r²SCAN+rVV10": {"on_each_member's_sign": {"agree": 2, "disagree": 0}, "on_each_pair's_order": {"agree": 1, "disagree": 0}, "mean_difference": 0.07, "mean_absolute_difference_as_percent_of_the_mean_size": 9.7, "mean_absolute_difference_in_changes_between_members_as_percent_of_their_mean_size": 0.0}, "RPBE against r²SCAN+rVV10": {"on_each_member's_sign": {"agree": 2, "disagree": 0}, "on_each_pair's_order": {"agree": 0, "disagree": 0, "too_close_to_tell": 1}, "mean_difference": 0.37, "mean_absolute_difference_as_percent_of_the_mean_size": 51.4, "mean_absolute_difference_in_changes_between_members_as_percent_of_their_mean_size": 75.0}}}, {"quantity": "the reaction energy, in eV", "methods_and_checks": ["Plane-wave PAW DFT on slabs in the DFT code, with no zero-point terms. A learned potential proposed the structures, r²SCAN+rVV10 converged them, and any other method is a single point on those. This sort of step missed our check against measurements. Against 4 measured apparent activation energies, of silanes with silica's OH and of water with Al–CH₃, with zero-point terms added, r²SCAN+rVV10 was off by 0.27 eV on average (31% of their mean size), and too low in 2. On the same structures the error was 0.26 eV (30%) in HSE06-D3(BJ), 0.28 eV (33%) in rev-vdW-DF2, 0.48 eV (56%) in RPBE. Of 5 differences over 0.3 eV between those cases, r²SCAN+rVV10 had the right sign in 3, and was off by 0.45 eV (55%) on average. One reference was measured in supercritical CO₂, and one is our slope through two measured rates. No barrier of a metal precursor, or on a nitride, was checked. As a rough test of energies, one molecule's ligand exchanges in r²SCAN+rVV10 released this share of a whole cycle's measured heat, which includes the film's condensation: 72% for Al₂O₃. RPBE has no dispersion term, so can put a state that dispersion binds, as it does a large adsorbed molecule, far too high. The methods' agreement is therefore also counted without it. A value “on a cluster” is a hybrid's on the slab, corrected to the named method on a cluster that is cut from it, and so isn't independent of that hybrid's."], "members": [{"member": "H₂O", "note": "Its own record lists a doubt.", "r²SCAN+rVV10": -0.34, "CCSD(T) on a cluster": -0.32, "HSE06-D3(BJ)": -0.27, "rev-vdW-DF2": -0.31, "RPBE": -0.69, "ωB97M-V": -0.32}, {"member": "NH₃", "note": "Its own record lists a doubt.", "r²SCAN+rVV10": 0.15, "HSE06-D3(BJ)": 0.17, "rev-vdW-DF2": 0.14, "RPBE": -0.24, "ωB97M-V": 0.16}], "agreement": {"margin": 0.03, "all methods but CCSD(T) on a cluster and RPBE": {"on_each_member's_sign": {"agree": 2, "disagree": 0}, "on_each_pair's_order": {"agree": 1, "disagree": 0}}, "all methods": {"on_each_member's_sign": {"agree": 1, "disagree": 1}, "on_each_pair's_order": {"agree": 1, "disagree": 0}}, "HSE06-D3(BJ) against r²SCAN+rVV10": {"on_each_member's_sign": {"agree": 2, "disagree": 0}, "on_each_pair's_order": {"agree": 1, "disagree": 0}, "mean_difference": 0.045, "mean_absolute_difference_as_percent_of_the_mean_size": 18.4, "mean_absolute_difference_in_changes_between_members_as_percent_of_their_mean_size": 10.2}, "rev-vdW-DF2 against r²SCAN+rVV10": {"on_each_member's_sign": {"agree": 2, "disagree": 0}, "on_each_pair's_order": {"agree": 1, "disagree": 0}, "mean_difference": 0.01, "mean_absolute_difference_as_percent_of_the_mean_size": 8.2, "mean_absolute_difference_in_changes_between_members_as_percent_of_their_mean_size": 8.2}, "ωB97M-V against r²SCAN+rVV10": {"on_each_member's_sign": {"agree": 2, "disagree": 0}, "on_each_pair's_order": {"agree": 1, "disagree": 0}, "mean_difference": 0.015, "mean_absolute_difference_as_percent_of_the_mean_size": 6.1, "mean_absolute_difference_in_changes_between_members_as_percent_of_their_mean_size": 2.0}, "RPBE against r²SCAN+rVV10": {"on_each_member's_sign": {"agree": 1, "disagree": 1}, "on_each_pair's_order": {"agree": 1, "disagree": 0}, "mean_difference": -0.37, "mean_absolute_difference_as_percent_of_the_mean_size": 151.0, "mean_absolute_difference_in_changes_between_members_as_percent_of_their_mean_size": 8.2}}}]}